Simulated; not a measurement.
{"formula": "LiBi3O4Br2", "space_group": "Amm2", "property": "Bader charges", "method": {"name": "r²SCAN, with Bader's analysis of the density", "program": "our DFT code", "known_error": "In our tests on over 100 crystals, our DFT code's and VASP's mean charges of an element differed by 0.01 e in the median, and by about 0.3 e at most, in perchlorates, where our DFT code's match a calculation with all the electrons."}, "notes": ["A Bader charge is not an oxidation state: in a salt it's usually smaller, and in an alloy it also counts how the atoms share the space.", "Our own script averages the atoms' charges, and gives any maximum of the density on a bond between two like atoms of a non-metal or metalloid to those atoms.", "The values leave out spin–orbit coupling.", "The remaining notes are on the crystal's structure and ground state.", "With spin–orbit coupling a gap in r²SCAN is usually too narrow, so it needn't be nearer the real one than the gap without."], "structure": {"cell": {"a": 5.504, "b": 5.509, "c": 12.66}, "sites": [["Li", "2a", 0, 0, 0], ["Bi", "2a", 0, 0, 0.3612], ["Bi", "2b", 0.5, 0, 0.5428], ["Bi", "2b", 0.5, 0, 0.8637], ["O", "8f", 0.2531, 0.2463, 0.4517], ["Br", "2a", 0, 0, 0.7105], ["Br", "2b", 0.5, 0, 0.2019]], "relaxed_in": "r²SCAN", "starting_structure": "a calculated one from the Materials Project"}, "values": {"mean_charges_e": {"Li": 0.92, "Bi": 1.87, "O": -1.27, "Br": -0.72}, "mean_basin_volumes_Å3": {"Li": 3.8, "Bi": 19.8, "O": 14.4, "Br": 35.2}}, "ground_state": {"method": "r²SCAN", "program": "our DFT code", "energy_above_hull_meV_per_atom": 0, "magnetic_order": "none"}, "notes_on_the_results": {"notes": ["The remaining notes are on the crystal's structure and ground state.", "Without spin–orbit coupling, a wide gap in r²SCAN of an oxide of Bi is typically within about 10% of the measured edge of absorption."]}, "run_times": {"this_property": ["Our DFT code, r²SCAN single point with Bader charges (10 atoms, 200 k-points): 14 s on 4 vCPUs (AMD EPYC)."]}}